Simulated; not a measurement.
{"formula": "SrAg2In6", "space_group": "P4/mmm", "property": "relaxed structure and formation energy", "method": {"name": "r²SCAN", "program": "dft", "known_error": "On alloys and other crystals with few anions or none in our tests, it missed measured formation enthalpies by 0.05 eV per atom and volumes by 1.5% on average. Its competing phases and elements may have used any of our builds. Put on one zero, their energies agreed within 0.13 meV per atom in nine of ten, but about one magnetic run in fifty ended in another state."}, "notes": ["A learned potential took the relaxation's first steps, and DFT finished it. No distortion of lower symmetry was looked for, except any that an order of spins or orbitals brings, so the crystal may be unstable against one.", "The hull is built from a list of measured and predicted phases of these elements, in the same method. Most of those were relaxed by a learned potential and then loosely by DFT, which in a few left the potential's cell as it was.", "In our tests the cohesive energies of 22 transition metals missed by 0.4 eV per atom on average, and a compound carries its elements' errors in proportion.", "The states at the Fermi level are averaged over about 0.1 eV.", "A label such as In1 counts that element's sites, in the structure's order.", "The formation energy is relative to fcc Sr (ferromagnetic in r²SCAN, unlike the real metal; the moments lower that metal by about 8 meV per Sr atom), fcc Ag and tetragonal In.", "Our list of phases has no other structure of this formula, so none was compared."], "structure": {"cell": {"a": 4.53, "c": 11.256}, "sites": [["Sr", "1a", 0, 0, 0], ["Ag", "2h", 0.5, 0.5, 0.1197], ["In", "1b", 0, 0, 0.5], ["In", "1d", 0.5, 0.5, 0.5], ["In", "4i", 0, 0.5, 0.2778]], "relaxed_in": "r²SCAN", "before_relaxation": {"source": "a calculated one from the Alexandria database", "space_group": "P4/mmm", "cell": {"a": 4.579, "c": 11.372}, "sites": [["Sr", "1a", 0, 0, 0], ["Ag", "2h", 0.5, 0.5, 0.1195], ["In", "1b", 0, 0, 0.5], ["In", "1d", 0.5, 0.5, 0.5], ["In", "4i", 0, 0.5, 0.2783]]}}, "values": {"formation_energy_eV_per_atom": -0.165, "energy_above_hull_meV_per_atom": 96, "cohesive_energy_eV_per_atom": 2.6, "band_gap_eV": 0.0, "states_at_fermi_level_per_eV_per_atom": 0.43, "unenhanced_sommerfeld_coefficient_mJ_per_K2_per_mol_of_atoms": 1.01, "density_g_per_cm3": 7.13, "volume_Å3_per_atom": 25.67, "magnetic_order": "none", "dimensions_of_bonding": 3, "is_polar": false, "nearest_neighbours_Å": {"Ag–Ag": 2.69, "Ag–In": 2.88, "In–In": 3.2, "Sr–Ag": 3.48}, "neighbours": {"Sr": "8 Ag at 3.48 Å and 8 In at 3.86 Å", "Ag": "1 Ag at 2.69 Å, 4 In at 2.88 Å and 4 Sr at 3.48 Å", "In1": "12 In (4 at 3.20 and 8 at 3.37 Å) [cuboctahedron]", "In2": "12 In (4 at 3.20 and 8 at 3.37 Å) [cuboctahedron]", "In3": "2 Ag at 2.88 Å (104° apart), 8 In (4 at 3.20 and 4 at 3.37 Å) and 2 Sr at 3.86 Å [cuboctahedron]"}, "lowest_mixture_of_other_formulas": [{"formula": "Sr2AgIn12", "space_group": "P4/nbm", "share_of_atoms": 0.606, "formation_energy_eV_per_atom": -0.295, "structure_is_from": "Alexandria"}, {"formula": "SrAg6In6", "space_group": "Immm", "share_of_atoms": 0.394, "formation_energy_eV_per_atom": -0.208, "structure_is_from": "Alexandria"}], "energy_above_that_mixture_meV_per_atom": 96}, "notes_on_the_results": {"notes": ["No moments survive from a start with parallel spins."]}, "run_times": {"relaxation_and_ground_state": ["The learned potential PET-MAD, first guess at the structure, which DFT may not use (9 atoms): 9 s on 4 vCPUs (AMD EPYC).", "r²SCAN single point, 3 runs (9 atoms): from 9 s (128 k-points, light settings) to 13 s (128 k-points, spin-polarised, light settings) on 4 vCPUs (AMD EPYC), summing to 34 s.", "r²SCAN relaxation, 2 runs (9 atoms): 11 s (192 k-points, 7 steps) and 11 s (384 k-points, 4 steps) on 16 vCPUs (AMD EPYC).", "r²SCAN single point with band energies (9 atoms, 196 k-points, bands at 121 k-points): 12 s on 16 vCPUs (AMD EPYC).", "Together these used 12 vCPU-minutes."]}}